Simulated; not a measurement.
{"formula": "Rb2LaPmSe4", "space_group": "P2/m", "property": "refractive index and optical absorption", "method": {"name": "r²SCAN+rVV10 by independent particles, moved to HSE06's gap, without excitons, local fields, phonons or spin–orbit coupling", "program": "our DFT code", "known_error": "We have no test with 4f electrons held in the core, and in our tests on 54 other crystals with direct gaps over 1.2 eV, it missed the refractive index measured below the gap by 3% on average."}, "notes": ["The 4f electrons of Pm are held in the core, so every transition from or to them is missing, and the real crystal can absorb light below these onsets. r²SCAN+rVV10 misplaces the f levels of La, so the transitions from or to them are unreliable.", "The onsets share the error of HSE06's gap. In our tests on six semiconductors with 4f electrons in the core, HSE06's gap was narrower than the measured one, mostly an edge of absorption, by 0.35 eV on average and by up to 0.6.", "The remaining notes are on the crystal's structure and ground state.", "Pm is calculated as trivalent, with its 4f electrons held in the core, so their moment and levels are left out. Its PAW file is pslibrary's, regenerated with an added f projector that was set by agreement with VASP.", "The gap in r²SCAN+rVV10 is usually too narrow, but the 4f levels that are left out, above all Pr's and Tb's, can really lie inside a wide gap, and make the real one narrower still."], "structure": {"cell": {"a": 7.574, "b": 4.372, "c": 8.291, "beta": 107.71}, "sites": [["Rb", "1a", 0, 0, 0], ["Rb", "1e", 0.5, 0.5, 0], ["La", "1f", 0, 0.5, 0.5], ["Pm", "1g", 0.5, 0, 0.5], ["Se", "2m", 0.2403, 0, 0.7045], ["Se", "2n", 0.2709, 0.5, 0.2973]], "relaxed_in": "r²SCAN+rVV10", "starting_structure": "a calculated one from the Alexandria database"}, "values": {"refractive_index_at_long_wavelengths": 2.26, "electronic_permittivity": 5.09, "refractive_index_at_589_nm": 2.41, "refractive_index_at_589_nm_by_polarisation": {"perpendicular to the ab plane": 2.3, "along b": 2.46, "along a": 2.46}, "birefringence_at_long_wavelengths": 0.12, "birefringence_at_589_nm": 0.165, "abbe_number": 10, "onset_of_direct_absorption_at_1_per_μm_eV": 3.2, "onset_above_band_gap_eV": 0.4, "onset_of_direct_absorption_at_10_per_μm_eV": 3.37, "direct_absorption_at_589_nm_per_μm": 0, "efficiency_of_an_ideal_solar_cell_0.5_μm_thick_by_direct_absorption_percent": 2.7}, "ground_state": {"method": "r²SCAN+rVV10", "program": "our DFT code", "energy_above_hull_meV_per_atom": 2, "magnetic_order_without_4f_moments": "none"}, "notes_on_the_results": {"notes": ["Every transition is moved up by 0.45 eV, which makes the least direct gap 2.82 eV, as in HSE06. That is also its band gap, to within 0.02 eV.", "The transition across r²SCAN+rVV10's least direct gap, at Γ, is weak: its Kane energy 2|p|²/m is 0.03 eV, as a mean over polarisations. That is summed over the 2 transitions within about 0.03 eV of the lowest. The first transition at that point whose mean Kane energy is 1 eV or more lies 0.48 eV higher.", "Direct absorption that is under 1 per μm, but can still matter in a thick piece, begins at the least direct gap of 2.82 eV.", "Some polarisation reaches 1 per μm at 3.17 eV, and at 3.26 eV all of them do, a spread of 0.09 eV. The first polarisation lies along b and the last perpendicular to the ab plane, 90° apart.", "Up to 10 eV, the mean ε₂, smoothed by 0.1 eV, has peaks of 6.5 at 3.9 eV and 8.0 at 6.7 eV.", "Sunlight (AM1.5G) offers 3.1 mA/cm² above the band gap of 2.80 eV, of which a film 500 nm thick on a mirror, with no reflection at its front, absorbs 1.2. With only the radiative loss of a perfect absorber with that gap, a film's efficiency would be 2.7%."]}, "run_times": {"this_property": ["Our DFT code, HSE06 single point with band energies (8 atoms, 48 k-points, bands at 5 k-points): 1.9 min on 16 vCPUs (Intel Xeon).", "Our DFT code, r²SCAN+rVV10 single point with independent-particle optics (8 atoms, 72 k-points, 36-point k-mesh for the optics, 115 bands, k·p interpolation between the k-points): 1.9 min on 4 vCPUs (Intel Xeon).", "Our DFT code, r²SCAN+rVV10 single point with independent-particle optics (8 atoms, 72 k-points, 1 k-point for the optics, 34 empty bands): 44 s on 4 vCPUs (Intel Xeon).", "Together these used 40 vCPU-minutes."]}}